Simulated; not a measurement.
{"formula": "Fe5Co3", "space_group": "I4/mmm", "property": "relaxed structure and formation energy", "method": {"name": "r²SCAN", "program": "dft", "known_error": "On magnetic metals in our tests, it missed measured formation enthalpies by 0.08 eV per atom and volumes by 2% on average. Its competing phases and elements may have used any of our builds. Put on one zero, their energies agreed within 0.13 meV per atom in nine of ten, but about one magnetic run in fifty ended in another state."}, "notes": ["A learned potential took the relaxation's first steps, and DFT finished it. No distortion of lower symmetry was looked for, except any that an order of spins or orbitals brings, so the crystal may be unstable against one.", "The hull is built from a list of measured and predicted phases of these elements, in the same method. Most of those were relaxed by a learned potential and then loosely by DFT, which in a few left the potential's cell as it was.", "In our tests the cohesive energies of 22 transition metals missed by 0.4 eV per atom on average, and a compound carries its elements' errors in proportion.", "The states at the Fermi level are averaged over about 0.1 eV.", "A label such as Fe1 counts that element's sites, in the structure's order.", "The formation energy is relative to ferromagnetic bcc Fe and ferromagnetic fcc Co (lower in r²SCAN than its usual form).", "r²SCAN puts the magnetic metals Cr, Fe and Co too low in energy beside many of their compounds, so one that has been made can seem unstable, most of all where that element is among its competing phases. In our tests, the formation energies of CoSb, Co₂P, Zr₂Co, HfCo₂, FeGe, FeSi and Cr₃Si lay about 0.1 to 0.2 eV per atom above measured ones, but those of Pt's alloys with Cr or Fe (CrPt₃, FePt, FePt₃ and Fe₃Pt) lay about as far below.", "r²SCAN can give a metal moments that are too large, or that the real one lacks, and can choose the wrong order."], "caution": "Some of these results are doubtful; see the notes after them.", "values": {"formation_energy_eV_per_atom": -0.179, "energy_above_hull_meV_per_atom": 2, "cohesive_energy_eV_per_atom": 4.87, "band_gap_eV": 0.0, "states_at_fermi_level_per_eV_per_atom": 0.23, "unenhanced_sommerfeld_coefficient_mJ_per_K2_per_mol_of_atoms": 0.54, "density_g_per_cm3": 8.31, "volume_Å3_per_atom": 11.39, "magnetic_order": "ferromagnetic", "kind_of_order_is_decided_in_this_method": true, "net_moment_μB_per_formula_unit": 19.05, "dimensions_of_bonding": 3, "is_polar": false, "nearest_neighbours_Å": {"Fe–Co": 2.45, "Fe–Fe": 2.46}, "neighbours": {"Fe1": "8 Fe at 2.46 Å and 6 Co (4 at 2.83 and 2 at 2.84 Å)", "Fe2": "6 Co (4 at 2.45 and 2 at 2.46 Å) and 8 Fe (2 at 2.46, 5 at 2.83 and 1 at 2.85 Å)", "Co1": "12 Fe (8 at 2.46 and 4 at 2.83 Å) and 2 Co at 2.83 Å", "Co2": "9 Fe (8 at 2.45 and 1 at 2.84 Å) and 5 Co at 2.83 Å"}, "lowest_mixture_of_other_formulas": [{"formula": "Fe9Co7", "space_group": "Pm-3m", "share_of_atoms": 0.588, "formation_energy_eV_per_atom": -0.205, "structure_is_from": "the Materials Project"}, {"formula": "Fe5Co2", "space_group": "R-3m", "share_of_atoms": 0.412, "formation_energy_eV_per_atom": -0.146, "structure_is_from": "Alexandria"}], "energy_above_that_mixture_meV_per_atom": 2}, "structure": {"cell": {"a": 4.007, "c": 11.352}, "sites": [["Fe", "2a", 0, 0, 0], ["Fe", "8g", 0, 0.5, 0.1254], ["Co", "2b", 0, 0, 0.5], ["Co", "4e", 0, 0, 0.2503]], "relaxed_in": "r²SCAN", "before_relaxation": {"source": "a calculated one from the Alexandria database", "space_group": "I4/mmm", "cell": {"a": 4.026, "c": 11.384}, "sites": [["Fe", "2a", 0, 0, 0], ["Fe", "8g", 0, 0.5, 0.1251], ["Co", "2b", 0, 0, 0.5], ["Co", "4e", 0, 0, 0.2503]]}}, "notes_on_the_results": {"notes": ["Another structure of this formula, one from the Materials Project in space group Im-3m, lies 2 meV per atom below the crystal, which counts as a tie, and has nearly the same volume."]}, "run_times": {"relaxation_and_ground_state": ["The learned potential PET-OMat, first guess at the structure, which DFT may not use (8 atoms): 8 s on 4 vCPUs (AMD EPYC).", "r²SCAN single point, 23 runs: from 10 s (8 atoms, 100 k-points, spin-polarised) to 55 s (16 atoms, 256 k-points, spin-polarised, light settings) on 4 vCPUs (Intel Xeon), summing to 13 min.", "r²SCAN single point, 17 runs (16 atoms, spin-polarised): from 8 s (256 k-points, light settings) to 35 s (504 k-points) on 16 vCPUs, summing to 5.2 min.", "r²SCAN relaxation, 5 runs (spin-polarised): from 7 s (8 atoms, 400 k-points, 6 steps) to 27 s (16 atoms, 200 k-points, 9 steps) on 16 vCPUs, summing to 78 s.", "r²SCAN single point with band energies (8 atoms, 864 k-points, bands at 187 k-points, spin-polarised): 9 s on 16 vCPUs (AMD EPYC).", "Together these used 2.7 vCPU-hours."]}}